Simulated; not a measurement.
{"subject": "Diffusion of one Au adatom on fcc Co(111)", "series": ["Adatoms on fcc Co(111), in which the adatom changes", "Au adatoms on metals' close-packed faces, in which the substrate's metal changes"], "substrate": "The cell has Co₆₄ and one adatom, in 10.06 × 10.06 Å at 60°, and is 21.9 Å high. It was cut from the fcc crystal (a = 3.557 Å in RPBE), with close-packed rows along x, and its lowest 32 atoms are held. In RPBE the slab's moments of over 0.3 μB are all parallel. The clean slab was relaxed in each semilocal method, also from one random shake, which found nothing lower by over 0.02 eV. No other reconstruction was tried, whatever the real face does.", "method": {"RPBE": "Plane-wave PAW in the DFT code, with a cutoff of 420 eV (the middle of a smooth one), 3 × 3 k-points centred on Γ, Gaussian smearing of 0.15 eV extrapolated to zero, and a dipole correction. Spin is collinear, with a free moment. Each site and saddle is converged to 0.03 eV/Å on DFT's own forces, and each saddle's DFT curvature along its path is negative or nearly zero, unless a doubt says otherwise. Forces had an SCF tolerance of 1e-6 eV an atom, which is looser than the default. Each energy had the default, and the program's search for lower electronic states. In a magnetic slab that search keeps the order of the slab's moments.", "r²SCAN+rVV10": "Converged in the same way at its own lattice constant (-1.5%), with a cutoff of 510 eV. Its points began at RPBE's, and it had no search of its own for other sites or paths.", "search": "The learned potential PET-OMat-S v1.0.0, corrected to this case's 9 RPBE points, proposed the structures. From 6 unlike places it found 2 sites and traced 1 path between sites, and 4 exchanges with one surface atom, of which DFT followed the lowest if it came within about 0.6 eV of the hops. Every energy here is DFT's, but which sites a saddle joins, and the stability of each point in other directions, rest on that corrected potential. An exchange that DFT didn't follow can still end far below the adatom's lowest site.", "left_out": "The energies have no zero-point or thermal part, and no spin–orbit coupling. The cell is neutral, and the surface has no defects but those named."}, "known_errors": ["Against 87 measured barriers on flat faces, mostly of metals, r²SCAN+rVV10's median error is 26% (0.08 eV), more often too high than too low, which misses our mark of 20%. Between cases that share an adatom or a substrate and differ by over 0.1 eV, it has the right order in 169 of 186 pairs, with a mean error of 47% of the mean difference. The measurements have errors too, and those of different laboratories sometimes differ severalfold. On the 67 that all three have, the median errors are 25% in r²SCAN+rVV10, 26% in PBEsol and 19% in RPBE.", "Against 26 measured adsorption energies of metal atoms, nearly all on metals, r²SCAN+rVV10's median error is 26% (0.53 eV; always guessing the measured median gives 15%), and it binds too strongly in 21. That misses our mark of 10%.", "A harder search from other starts, begun on another potential, was made for 24 random cases of this sort. It changed none of 31 barriers by over 0.03 eV, and 2 more had a value in only one of the searches. Rearranged structures are only met by chance, and it met one over 0.1 eV below the usual search's lowest in 1 of those cases. In one its lowest site was 1.6 eV (20%) higher.", "In 15 random cases on flat metals, two more layers with a finer k-mesh and more vacuum changed barriers by a mean of 0.01 eV (2% of their mean size) and at most 0.03 eV, and adsorption energies by a mean of 0.04 eV (1% or less of their mean size) and at most 0.14 eV. In 1 case the larger cell gave no barrier. In one more the two cells' lowest sites were unlike structures, 2.8 eV apart.", "In 11 random cases on flat metals, a wider cell changed barriers by a mean of 0.01 eV (3% of their mean size) and at most 0.07 eV, and adsorption energies by a mean of 0.04 eV (1% of their mean size) and at most 0.11 eV. In one more the two cells' lowest sites were unlike structures, 1.1 eV apart."], "meanings": "An adsorption energy is from the clean slab and the free atom, and is negative where the atom binds. A barrier for hopping is the highest saddle on the lowest route that was found from the adatom's lowest site to a copy of it, less that site's energy. A structure counts as rearranged, and not as a site, if an atom of the slab has left its place, or if the adatom lies over 2 Å below where it would touch the slab from above (by covalent radii).", "energies_eV": {"barrier for hopping, in the easiest direction": {"RPBE": 0.073, "r²SCAN+rVV10": 0.084}, "adsorption energy": {"RPBE": -2.611, "r²SCAN+rVV10": -3.662}}, "rates_per_second": {"about": "At 25, 100, 250 and 400 °C, for crossing one copy of that saddle from the site that its barrier counts from, by transition-state theory with no tunnelling or recrossing. Every method takes RPBE's prefactors, which treat the adatom alone, on a held slab, as a quantum harmonic oscillator. The prefactors haven't been checked against measurements, and an error of 0.1 eV in a barrier changes a rate 49-fold at 25 °C and 5.6-fold at 400 °C.", "hopping, in the easiest direction": {"prefactor": "9.7e11, 9.7e11, 9.7e11, 9.7e11 (from vibrations of 1.3, 1.3 and 3.2 THz at the site, and 1.6 and 3.2 THz across the saddle)", "RPBE": "5.6e10, 1.0e11, 1.9e11, 2.7e11", "r²SCAN+rVV10": "3.7e10, 7.1e10, 1.5e11, 2.3e11"}}, "routes_in_RPBE": {"barrier for hopping, in the easiest direction": "Routes of this height span the whole plane. On the corrected potential one of them has 2 moves, of 1.4 and 1.5 Å, and advances by (1.3, -2.2) Å."}, "sites_and_saddles_in_RPBE": {"lowest site": {"place": "an hcp hollow (above an atom of the second layer)", "nearest_neighbours_A": "3 Co at 2.59", "height_over_the_clean_slab's_outermost_atom_A": 2.15, "most_displaced_atom_of_the_slab": "Co, by 0.04 Å", "adatom's_Bader_charge_e": -0.33, "adatom's_Hirshfeld_moment_muB_along_the_top_layer's": 0.11, "change_in_the_work_function_eV": -0.24, "atoms_around_the_adatom_A": "Au 0.00 0.00 0.00; Co 0.00 -1.48 -2.12; Co 1.28 0.74 -2.12; Co -1.29 0.74 -2.12; Co -2.52 -1.45 -2.13; Co 2.52 -1.45 -2.13; Co 0.00 2.91 -2.13; Co 0.00 0.00 -4.11"}, "saddle of the hop": {"energy_over_the_lowest_site_eV": 0.073, "place": "a bridge", "nearest_neighbours_A": "2 Co at 2.54, 1 Co at 2.96", "height_over_the_clean_slab's_outermost_atom_A": 2.16, "most_displaced_atom_of_the_slab": "Co, by 0.06 Å", "adatom's_Bader_charge_e": -0.32, "adatom's_Hirshfeld_moment_muB_along_the_top_layer's": 0.09, "change_in_the_work_function_eV": -0.22, "adatom's_rough_share_of_the_motion_along_the_path": 0.98, "atoms_around_the_adatom_A": "Au 0.00 0.00 0.00; Co -1.31 -0.06 -2.17; Co 1.31 -0.06 -2.17; Co 0.00 2.08 -2.10; Co 0.00 -2.22 -2.10; Co -2.52 2.12 -2.16; Co 2.53 2.12 -2.16; Co -2.53 -2.25 -2.16; Co 2.53 -2.25 -2.16"}, "other site 1": {"energy_over_the_lowest_site_eV": 0.029, "place": "an fcc hollow (above no atom of the second layer)", "nearest_neighbours_A": "1 Co at 2.59, 1 Co at 2.60, 1 Co at 2.61", "height_over_the_clean_slab's_outermost_atom_A": 2.16, "most_displaced_atom_of_the_slab": "Co, by 0.03 Å", "adatom's_Bader_charge_e": -0.33, "adatom's_Hirshfeld_moment_muB_along_the_top_layer's": 0.08, "change_in_the_work_function_eV": -0.23, "atoms_around_the_adatom_A": "Au 0.00 0.00 0.00; Co -1.27 -0.71 -2.15; Co 1.29 -0.71 -2.14; Co 0.01 1.50 -2.14; Co 0.01 -2.88 -2.15; Co -2.51 1.49 -2.15; Co 2.53 1.49 -2.15"}}, "clean_surface": {"work_function_eV": {"RPBE": 4.82, "r²SCAN+rVV10": 5.2}, "top_layer's_d_band_centre_from_the_Fermi_level_eV": {"RPBE": {"Co": -1.34}}, "largest_Hirshfeld_moment_of_an_atom_muB": {"RPBE": 1.76, "r²SCAN+rVV10": 1.86}}, "free_atom": {"moment_muB": {"RPBE": 1.0, "r²SCAN+rVV10": 1.0}}, "run_times": ["r²SCAN+rVV10 relaxation of a bulk metal in the DFT code (1 atoms): 13 s on 8 vCPUs (AMD EPYC).", "r²SCAN+rVV10 relaxation of a clean slab (64 atoms): 470 s on 16 vCPUs (AMD EPYC).", "RPBE relaxation of a bulk metal in the DFT code (1 atoms): 6 s on 8 vCPUs (AMD EPYC).", "RPBE relaxation of a clean slab, 2 runs (64 atoms): 52 to 285 s each on 16 vCPUs (Intel Xeon).", "search for sites and paths on the learned potential PET-OMat-S v1.0.0 (65 atoms): 85 s on 8 vCPUs (AMD EPYC).", "RPBE single points that steer the search in the DFT code, 3 runs (65 atoms): 11 to 15 s each on one H100.", "search for sites and paths on the learned potential PET-OMat-S v1.0.0, corrected to the DFT points so far, 2 runs (65 atoms): 86 to 125 s each on 8 vCPUs (AMD EPYC, Intel Xeon).", "RPBE points that settle a minimum, and its search for lower states, in the DFT code, 2 runs (65 atoms): 28 to 34 s each on one H100.", "RPBE points that settle a saddle, and its search for lower states, in the DFT code (65 atoms): 34 s on one H100.", "RPBE single point of a clean slab, with the search for lower states, in the DFT code (64 atoms): 154 s on 16 vCPUs (AMD EPYC).", "RPBE states of a free atom in the DFT code (1 atoms): 9 s on 8 vCPUs (AMD EPYC).", "RPBE single points for the adatom's vibrations in the DFT code, 2 runs (65 atoms): 24 to 31 s each on one H100.", "r²SCAN+rVV10 single point of a clean slab, with the search for lower states, in the DFT code (64 atoms): 532 s on 16 vCPUs (Intel Xeon).", "r²SCAN+rVV10 states of a free atom in the DFT code (1 atoms): 33 s on 8 vCPUs (AMD EPYC).", "r²SCAN+rVV10 points that settle a minimum, and its search for lower states, in the DFT code, 2 runs (65 atoms): 36 to 38 s each on one H100.", "r²SCAN+rVV10 points that settle a saddle, and its search for lower states, in the DFT code (65 atoms): 43 s on one H100."]}